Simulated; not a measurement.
{"formula": "NpI2Cl3", "space_group": "Imm2", "property": "effective masses", "method": {"name": "r²SCAN+rVV10 without spin–orbit coupling or phonons, as the bare bands' conductivity masses, averaged over each edge's carriers at 300 K", "program": "The DFT code and BoltzTraP2 26.3.1", "known_error": "We have no test on magnets or on bands as narrow as its electrons', whose masses depend strongly on the functional, and whose real carriers often hop as small polarons."}, "notes": ["A carrier's mass is the harmonic mean over directions.", "The distance to the next band is the least at one k-point, among the states within 0.1 eV of the edge.", "The masses are averaged over magnetic domains.", "The moments are held in their order, which a real crystal may have lost at 300 K. Another order, even of nearly the same energy, can halve or double a heavy mass.", "Values are capped at 50 mₑ. A heavier mass is only rough, and the interpolation's noise can make it far too light.", "In reality an actinide's 5f bands are much changed by spin–orbit coupling and by correlation, which are left out, so the figures for any edge that is made of them are only a rough guide.", "The remaining notes are on the crystal's structure and ground state.", "A partly filled 5f shell has several states in r²SCAN, and a calculation can end in one that is up to 0.1 eV per atom above the lowest, with another gap and another ranking of the magnetic orders.", "The ground state's moments on neptunium are the spins alone, without the orbital moments that spin–orbit coupling brings. The real moments on neptunium, and their order, may be quite different, or they may vanish.", "r²SCAN puts the filled 5f levels of neptunium too high and the empty ones too low, so the real gap may be much wider than r²SCAN's, as it was by 1.5 to 2 eV in our tests of three dioxides.", "r²SCAN+rVV10 can choose the wrong magnetic order, or give one to a crystal that really has none."], "structure": {"cell": {"a": 5.36, "b": 7.674, "c": 12.971}, "sites": [["Np", "2a", 0, 0, 0], ["I", "4d", 0, 0.2552, 0.162], ["Cl", "2b", 0, 0.5, 0.4965], ["Cl", "4d", 0, 0.236, 0.8709]], "relaxed_in": "r²SCAN+rVV10", "starting_structure": "a calculated one from the Alexandria database"}, "values": {"electron_mass_mₑ": 10, "electron_masses_by_direction_mₑ": {"along c": 5.8, "along b": 13, "along a": 27}, "electron_density_of_states_mass_mₑ": 7.4, "effective_density_of_conduction_states_at_300_K_per_cm3": 5e+20, "distance_to_the_next_conduction_band_of_its_spin_eV": 0.1, "hole_mass_mₑ": 2.1, "hole_masses_by_direction_mₑ": {"along b": 0.74, "along c": 20, "along a": "over 50"}, "hole_density_of_states_mass_mₑ": 8.2, "effective_density_of_valence_states_at_300_K_per_cm3": 5.9e+20, "distance_to_the_next_valence_band_of_its_spin_eV": 0.27}, "ground_state": {"method": "r²SCAN+rVV10", "program": "dft", "energy_above_hull_meV_per_atom": 314, "magnetic_order": "antiferromagnetic"}, "notes_on_the_results": {"notes": ["Holes: 0.74 mₑ along b, 20.0 along c and 75 along a, with a harmonic mean of 2.12. Their density-of-states mass, with all bands and valleys, is 8.23 mₑ. At the edge's own wavevector, the next band of its spin lies 0.60 eV lower. Among the states within 0.1 eV of the edge, that vertical distance falls to about 0.27 eV.", "The magnetic cell is twice as large as the crystal's primitive cell. That folds the bands, so the next band can be the same one, brought from another wavevector."]}, "run_times": {"this_property": ["r²SCAN+rVV10 single point with band energies, 7 runs (12 atoms, 96 k-points, spin-polarised): from 76 s (bands at 1 k-point) to 6.9 min (bands at 320 k-points) on 16 vCPUs, summing to 26 min.", "BoltzTraP2, band interpolation and Boltzmann transport (12 atoms, 12 bands, 750 irreducible k-points): 16 s on 4 vCPUs (Intel Xeon).", "Together these used 7.0 vCPU-hours."]}}